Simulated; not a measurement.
{"formula": "Sr3PtGa10O20", "space_group": "C2/m", "property": "large polarons", "method": {"name": "r²SCAN, by Fröhlich's model and Feynman's solution of it, from the band masses, the Born charges and the vibrations at Γ", "program": "dft", "known_error": "In our tests on six simple semiconductors and halides, the electrons' coupling lay within 20% of the value that follows from measurements in five (listed by Devreese, arXiv:cond-mat/0004497) and was half of it in CuCl (whose measured phonon we took from memory), and holes, edges of d or f bands and compounds of Pb, Bi or Po weren't tested."}, "notes": ["Spin–orbit coupling is left out. Where an edge is made of the levels of Pt, other than s levels, it can change that carrier's mass severalfold, and the other values change with the mass.", "Masses are in electron masses, at the polar phonons' energy from each band edge, and α is the Fröhlich coupling. The model leaves out short-range forces, which can trap a carrier whatever its α.", "Here k is in the reciprocal vectors of the cell that is given.", "The remaining notes are on the crystal's structure and ground state.", "In our tests on compounds of Rh, Ir, Pd, Pt or Au with oxygen or a halogen, the gap in r²SCAN was typically 30 to 50% narrower than HSE06's, which may itself be too wide."], "caution": "Some of these results are doubtful; see the notes after them.", "values": {"electron_frohlich_coupling": 2.4, "electron_polaron_binding_meV": 107, "electron_polaron_mass_m_e": 0.58, "hole_frohlich_coupling": 9.93, "hole_polaron_binding_meV": null, "hole_polaron_mass_m_e": null, "mean_longitudinal_polar_phonon_meV": 43}, "structure": {"cell": {"a": 15.5, "b": 11.626, "c": 5.178, "beta": 108.96}, "sites": [["Sr", "2a", 0, 0, 0], ["Sr", "4i", 0.2746, 0, 0.2929], ["Pt", "2b", 0, 0.5, 0], ["Ga", "4h", 0, 0.3664, 0.5], ["Ga", "8j", 0.1386, 0.283, 0.1673], ["Ga", "8j", 0.1424, 0.136, 0.6543], ["O", "4i", 0.0946, 0, 0.4933], ["O", "4i", 0.4327, 0, 0.5993], ["O", "8j", 0.0756, 0.3813, 0.8865], ["O", "8j", 0.08, 0.2522, 0.4223], ["O", "8j", 0.1409, 0.1404, 0.009], ["O", "8j", 0.2406, 0.3627, 0.3498]], "relaxed_in": "r²SCAN", "starting_structure": "a guess, made by putting other elements into another crystal's structure, and relaxing or resizing it with learned potentials"}, "ground_state": {"method": "r²SCAN", "program": "dft", "energy_above_hull_meV_per_atom": 0, "magnetic_order": "none"}, "notes_on_the_results": {"notes": ["ε∞ is 3.54 and ε₀ is 13.9, and 1/ε∞ − 1/ε₀, as a mean over directions, is 0.208. The longitudinal polar modes that screen most lie between 12 and 94 meV. One mean stands for them only roughly.", "Electrons, at Γ: the conductivity mass is 0.36, and α uses ⟨√m⟩² = 0.36. Summed over the polar modes, α is 2.40, and with a mean phonon of 43 meV the length √(ħ/2mω) is 15.6 Å. The polaron is bound by 107 meV, and its mass is 0.58.", "Holes, at the zone-boundary point k = (1, 0, −0.5): the conductivity mass is 2.8, and α uses ⟨√m⟩² = 6.2. Summed over the polar modes, α is 9.93, and with a mean phonon of 44 meV the length √(ħ/2mω) is 3.7 Å. The polaron is bound by 582 meV, and its mass is 4200. With the band's anisotropy, the coupling is taken to add to the polaron's mass as α = 17.27 would in a round band. By direction and band, the masses run from about 1.0 to 55 or more, so one mass stands for them only roughly. The polaron's binding and mass count as no value, since so strongly coupled a carrier may well trap itself and hop, which a large polaron's model doesn't describe."]}, "run_times": {"this_property": ["r²SCAN DFPT Γ-point phonons, permittivity and Born charges with their ground state (34 atoms, 36 k-points, further k-points of its own for the field's response): 85 s on 16 vCPUs (AMD EPYC).", "r²SCAN single point with band energies, 2 runs (34 atoms, 24 k-points, bands at 105 k-points): 56 to 57 s each on 16 vCPUs (Intel Xeon).", "Together these used 53 vCPU-minutes."]}}